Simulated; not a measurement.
{"formula": "BaFe2(P2O7)F2", "space_group": "Pmmn", "property": "a calculation that gave no result", "of": {"calculation": "magnetocrystalline anisotropy", "settings": {"functional": "r2SCAN", "self-consistent": false}}, "method": {"name": "magnetocrystalline anisotropy, for the crystal as relaxed in r²SCAN+U (U = 2.5 eV on Fe)", "program": "dft"}, "notes": ["The remaining notes are on the crystal's structure and ground state.", "In our tests on oxides, the gap in r²SCAN with a U missed measured ones by 0.5 eV on average, and was about as often too wide as too narrow.", "r²SCAN+U can choose the wrong magnetic order, or give one to a crystal that really has none."], "structure": {"origin_choice": 2, "cell": {"a": 6.889, "b": 11.847, "c": 4.596}, "sites": [["Ba", "2a", 0.25, 0.25, 0.3911], ["Fe", "4c", 0, 0, 0], ["P", "4e", 0.25, 0.6257, 0.5134], ["O", "2b", 0.25, 0.75, 0.3705], ["O", "4e", 0.25, 0.5476, 0.252], ["O", "8g", 0.0657, 0.6166, 0.6924], ["F", "4e", 0.25, 0.1135, 0.8688]], "relaxed_in": "r²SCAN+U (U = 2.5 eV on Fe)", "starting_structure": "a measured one from the Crystallography Open Database"}, "ground_state": {"method": "r²SCAN+U", "program": "dft", "energy_above_hull_meV_per_atom": 0, "magnetic_order": "antiferromagnetic"}, "notes_on_the_results": {"notes": ["The anisotropy is not settled, since the spins' response to spin–orbit coupling comes out unstable. An unstable response may be the method's fault, or the calculated collinear order may be no minimum."]}, "run_times": {"this_calculation": ["r²SCAN single point with force-theorem magnetic anisotropy, stopped by an error, 3 runs (56 atoms, 18 k-points, spin-polarised): 2.2 to 3.8 min each on 16 vCPUs (AMD EPYC), summing to 8.4 min."]}}